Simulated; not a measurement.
{"series": "A molecule parts over two of the surface's atoms (the proton's relay: H₂O; the surface: hydroxylated wurtzite ZnO(10-10), with 3.0 terminal OH, 3.0 bridging OH and 3.0 H₂O per nm²; the atoms to which its halves are drawn: Zn and OH)", "what_changes": "the etchant", "about": "These values are gathered from the members' own records, and the series may have further members that aren't given here. A pair of members is compared in the methods that have both. The methods disagree on it if two put it in opposite orders, each by more than any stated margin, and it's otherwise too close to tell if one is within that margin. Signs are counted likewise. A percentage is null where the mean size is within the margin. Agreement between methods doesn't show that they're right.", "quantities": [{"quantity": "the barrier from the lowest earlier minimum on the surface to the saddle, in eV", "methods_and_checks": ["Plane-wave PAW DFT on slabs in VASP 6.6.1, with no zero-point terms. A learned potential proposed the structures, r²SCAN+rVV10 converged them, and any other method is a single point on those. This sort of step hasn't been checked against measurements. Where 17 saddles from the same search were set against experiments, mostly for small molecules on silicon and metals, r²SCAN+rVV10's energy from the gas was off by 0.38 eV on average (70% of their mean size), and too low in 16. These checks, and any counts of repeated searches, are from calculations in our DFT code, another code. The quickest 26 of 28 steps that were searched afresh in both codes had the same sort of outcome, though in one a search found only a part of the path. Their r²SCAN+rVV10 barriers and other energies differed by a mean 0.018 eV (under 2%), and by at most 0.05 eV but for two reaction energies (0.13 and 0.28 eV), whose searches probably found different products. The other 2 weren't compared. RPBE has no dispersion term, so can put a state that dispersion binds, as it does a large adsorbed molecule, far too high. The methods' agreement is therefore also counted without it."], "members": [{"member": "HCl", "r²SCAN+rVV10": 0.18, "HSE06-D3(BJ)": 0.22, "rev-vdW-DF2": 0.2, "RPBE": 0.25}, {"member": "HF", "r²SCAN+rVV10": 0.24, "HSE06-D3(BJ)": 0.35, "rev-vdW-DF2": 0.32, "RPBE": 0.43}], "agreement": {"margin": 0.03, "all methods but RPBE": {"on_each_member's_sign": {"agree": 2, "disagree": 0}, "on_each_pair's_order": {"agree": 1, "disagree": 0}}, "all methods": {"on_each_member's_sign": {"agree": 2, "disagree": 0}, "on_each_pair's_order": {"agree": 1, "disagree": 0}}, "HSE06-D3(BJ) against r²SCAN+rVV10": {"on_each_member's_sign": {"agree": 2, "disagree": 0}, "on_each_pair's_order": {"agree": 1, "disagree": 0}, "mean_difference": 0.075, "mean_absolute_difference_as_percent_of_the_mean_size": 35.7, "mean_absolute_difference_in_changes_between_members_as_percent_of_their_mean_size": 116.7}, "rev-vdW-DF2 against r²SCAN+rVV10": {"on_each_member's_sign": {"agree": 2, "disagree": 0}, "on_each_pair's_order": {"agree": 1, "disagree": 0}, "mean_difference": 0.05, "mean_absolute_difference_as_percent_of_the_mean_size": 23.8, "mean_absolute_difference_in_changes_between_members_as_percent_of_their_mean_size": 100.0}, "RPBE against r²SCAN+rVV10": {"on_each_member's_sign": {"agree": 2, "disagree": 0}, "on_each_pair's_order": {"agree": 1, "disagree": 0}, "mean_difference": 0.13, "mean_absolute_difference_as_percent_of_the_mean_size": 61.9, "mean_absolute_difference_in_changes_between_members_as_percent_of_their_mean_size": 200.0}}}, {"quantity": "the largest rise on the whole way from the reactants to the products, any desorption included, in eV", "methods_and_checks": ["Plane-wave PAW DFT on slabs in VASP 6.6.1, with no zero-point terms. A learned potential proposed the structures, r²SCAN+rVV10 converged them, and any other method is a single point on those. This sort of step hasn't been checked against measurements. Where 17 saddles from the same search were set against experiments, mostly for small molecules on silicon and metals, r²SCAN+rVV10's energy from the gas was off by 0.38 eV on average (70% of their mean size), and too low in 16. These checks, and any counts of repeated searches, are from calculations in our DFT code, another code. The quickest 26 of 28 steps that were searched afresh in both codes had the same sort of outcome, though in one a search found only a part of the path. Their r²SCAN+rVV10 barriers and other energies differed by a mean 0.018 eV (under 2%), and by at most 0.05 eV but for two reaction energies (0.13 and 0.28 eV), whose searches probably found different products. The other 2 weren't compared. RPBE has no dispersion term, so can put a state that dispersion binds, as it does a large adsorbed molecule, far too high. The methods' agreement is therefore also counted without it."], "members": [{"member": "HCl", "note": "It includes the relay's own desorption.", "r²SCAN+rVV10": 0.99, "HSE06-D3(BJ)": 0.9, "rev-vdW-DF2": 0.87, "RPBE": 0.28}, {"member": "HF", "note": "It includes the relay's own desorption.", "r²SCAN+rVV10": 1.16, "HSE06-D3(BJ)": 1.0, "rev-vdW-DF2": 1.01, "RPBE": 0.43}], "agreement": {"margin": 0.03, "all methods but RPBE": {"on_each_member's_sign": {"agree": 2, "disagree": 0}, "on_each_pair's_order": {"agree": 1, "disagree": 0}}, "all methods": {"on_each_member's_sign": {"agree": 2, "disagree": 0}, "on_each_pair's_order": {"agree": 1, "disagree": 0}}, "HSE06-D3(BJ) against r²SCAN+rVV10": {"on_each_member's_sign": {"agree": 2, "disagree": 0}, "on_each_pair's_order": {"agree": 1, "disagree": 0}, "mean_difference": -0.125, "mean_absolute_difference_as_percent_of_the_mean_size": 11.6, "mean_absolute_difference_in_changes_between_members_as_percent_of_their_mean_size": 41.2}, "rev-vdW-DF2 against r²SCAN+rVV10": {"on_each_member's_sign": {"agree": 2, "disagree": 0}, "on_each_pair's_order": {"agree": 1, "disagree": 0}, "mean_difference": -0.135, "mean_absolute_difference_as_percent_of_the_mean_size": 12.6, "mean_absolute_difference_in_changes_between_members_as_percent_of_their_mean_size": 17.6}, "RPBE against r²SCAN+rVV10": {"on_each_member's_sign": {"agree": 2, "disagree": 0}, "on_each_pair's_order": {"agree": 1, "disagree": 0}, "mean_difference": -0.72, "mean_absolute_difference_as_percent_of_the_mean_size": 67.0, "mean_absolute_difference_in_changes_between_members_as_percent_of_their_mean_size": 11.8}}}, {"quantity": "the saddle's energy from the gas, in eV", "methods_and_checks": ["Plane-wave PAW DFT on slabs in VASP 6.6.1, with no zero-point terms. A learned potential proposed the structures, r²SCAN+rVV10 converged them, and any other method is a single point on those. This sort of step hasn't been checked against measurements. Where 17 saddles from the same search were set against experiments, mostly for small molecules on silicon and metals, r²SCAN+rVV10's energy from the gas was off by 0.38 eV on average (70% of their mean size), and too low in 16. These checks, and any counts of repeated searches, are from calculations in our DFT code, another code. The quickest 26 of 28 steps that were searched afresh in both codes had the same sort of outcome, though in one a search found only a part of the path. Their r²SCAN+rVV10 barriers and other energies differed by a mean 0.018 eV (under 2%), and by at most 0.05 eV but for two reaction energies (0.13 and 0.28 eV), whose searches probably found different products. The other 2 weren't compared. RPBE has no dispersion term, so can put a state that dispersion binds, as it does a large adsorbed molecule, far too high. The methods' agreement is therefore also counted without it."], "members": [{"member": "HCl", "r²SCAN+rVV10": -0.98, "HSE06-D3(BJ)": -0.89, "rev-vdW-DF2": -0.86, "RPBE": -0.22}, {"member": "HF", "r²SCAN+rVV10": -1.19, "HSE06-D3(BJ)": -0.96, "rev-vdW-DF2": -0.98, "RPBE": -0.22}], "agreement": {"margin": 0.03, "all methods but RPBE": {"on_each_member's_sign": {"agree": 2, "disagree": 0}, "on_each_pair's_order": {"agree": 1, "disagree": 0}}, "all methods": {"on_each_member's_sign": {"agree": 2, "disagree": 0}, "on_each_pair's_order": {"agree": 0, "disagree": 0, "too_close_to_tell": 1}}, "HSE06-D3(BJ) against r²SCAN+rVV10": {"on_each_member's_sign": {"agree": 2, "disagree": 0}, "on_each_pair's_order": {"agree": 1, "disagree": 0}, "mean_difference": 0.16, "mean_absolute_difference_as_percent_of_the_mean_size": 14.7, "mean_absolute_difference_in_changes_between_members_as_percent_of_their_mean_size": 66.7}, "rev-vdW-DF2 against r²SCAN+rVV10": {"on_each_member's_sign": {"agree": 2, "disagree": 0}, "on_each_pair's_order": {"agree": 1, "disagree": 0}, "mean_difference": 0.165, "mean_absolute_difference_as_percent_of_the_mean_size": 15.2, "mean_absolute_difference_in_changes_between_members_as_percent_of_their_mean_size": 42.9}, "RPBE against r²SCAN+rVV10": {"on_each_member's_sign": {"agree": 2, "disagree": 0}, "on_each_pair's_order": {"agree": 0, "disagree": 0, "too_close_to_tell": 1}, "mean_difference": 0.865, "mean_absolute_difference_as_percent_of_the_mean_size": 79.7, "mean_absolute_difference_in_changes_between_members_as_percent_of_their_mean_size": 100.0}}}, {"quantity": "the adsorption energy, in eV", "methods_and_checks": ["Plane-wave PAW DFT on slabs in VASP 6.6.1, with no zero-point terms. A learned potential proposed the structures, r²SCAN+rVV10 converged them, and any other method is a single point on those. This sort of step hasn't been checked against measurements. Where 17 saddles from the same search were set against experiments, mostly for small molecules on silicon and metals, r²SCAN+rVV10's energy from the gas was off by 0.38 eV on average (70% of their mean size), and too low in 16. These checks, and any counts of repeated searches, are from calculations in our DFT code, another code. The quickest 26 of 28 steps that were searched afresh in both codes had the same sort of outcome, though in one a search found only a part of the path. Their r²SCAN+rVV10 barriers and other energies differed by a mean 0.018 eV (under 2%), and by at most 0.05 eV but for two reaction energies (0.13 and 0.28 eV), whose searches probably found different products. The other 2 weren't compared. RPBE has no dispersion term, so can put a state that dispersion binds, as it does a large adsorbed molecule, far too high. The methods' agreement is therefore also counted without it."], "members": [{"member": "HCl", "r²SCAN+rVV10": -1.16, "HSE06-D3(BJ)": -1.11, "rev-vdW-DF2": -1.06, "RPBE": -0.4}, {"member": "HF", "r²SCAN+rVV10": -1.43, "HSE06-D3(BJ)": -1.3, "rev-vdW-DF2": -1.3, "RPBE": -0.66}], "agreement": {"margin": 0.03, "all methods but RPBE": {"on_each_member's_sign": {"agree": 2, "disagree": 0}, "on_each_pair's_order": {"agree": 1, "disagree": 0}}, "all methods": {"on_each_member's_sign": {"agree": 2, "disagree": 0}, "on_each_pair's_order": {"agree": 1, "disagree": 0}}, "HSE06-D3(BJ) against r²SCAN+rVV10": {"on_each_member's_sign": {"agree": 2, "disagree": 0}, "on_each_pair's_order": {"agree": 1, "disagree": 0}, "mean_difference": 0.09, "mean_absolute_difference_as_percent_of_the_mean_size": 6.9, "mean_absolute_difference_in_changes_between_members_as_percent_of_their_mean_size": 29.6}, "rev-vdW-DF2 against r²SCAN+rVV10": {"on_each_member's_sign": {"agree": 2, "disagree": 0}, "on_each_pair's_order": {"agree": 1, "disagree": 0}, "mean_difference": 0.115, "mean_absolute_difference_as_percent_of_the_mean_size": 8.9, "mean_absolute_difference_in_changes_between_members_as_percent_of_their_mean_size": 11.1}, "RPBE against r²SCAN+rVV10": {"on_each_member's_sign": {"agree": 2, "disagree": 0}, "on_each_pair's_order": {"agree": 1, "disagree": 0}, "mean_difference": 0.765, "mean_absolute_difference_as_percent_of_the_mean_size": 59.1, "mean_absolute_difference_in_changes_between_members_as_percent_of_their_mean_size": 3.7}}}, {"quantity": "the reaction energy, in eV", "methods_and_checks": ["Plane-wave PAW DFT on slabs in VASP 6.6.1, with no zero-point terms. A learned potential proposed the structures, r²SCAN+rVV10 converged them, and any other method is a single point on those. This sort of step hasn't been checked against measurements. Where 17 saddles from the same search were set against experiments, mostly for small molecules on silicon and metals, r²SCAN+rVV10's energy from the gas was off by 0.38 eV on average (70% of their mean size), and too low in 16. These checks, and any counts of repeated searches, are from calculations in our DFT code, another code. The quickest 26 of 28 steps that were searched afresh in both codes had the same sort of outcome, though in one a search found only a part of the path. Their r²SCAN+rVV10 barriers and other energies differed by a mean 0.018 eV (under 2%), and by at most 0.05 eV but for two reaction energies (0.13 and 0.28 eV), whose searches probably found different products. The other 2 weren't compared. RPBE has no dispersion term, so can put a state that dispersion binds, as it does a large adsorbed molecule, far too high. The methods' agreement is therefore also counted without it."], "members": [{"member": "HCl", "r²SCAN+rVV10": -0.86, "HSE06-D3(BJ)": -0.97, "rev-vdW-DF2": -0.78, "RPBE": -0.77}, {"member": "HF", "r²SCAN+rVV10": -0.34, "HSE06-D3(BJ)": -0.31, "rev-vdW-DF2": -0.29, "RPBE": -0.39}], "agreement": {"margin": 0.03, "all methods but RPBE": {"on_each_member's_sign": {"agree": 2, "disagree": 0}, "on_each_pair's_order": {"agree": 1, "disagree": 0}}, "all methods": {"on_each_member's_sign": {"agree": 2, "disagree": 0}, "on_each_pair's_order": {"agree": 1, "disagree": 0}}, "HSE06-D3(BJ) against r²SCAN+rVV10": {"on_each_member's_sign": {"agree": 2, "disagree": 0}, "on_each_pair's_order": {"agree": 1, "disagree": 0}, "mean_difference": -0.04, "mean_absolute_difference_as_percent_of_the_mean_size": 11.7, "mean_absolute_difference_in_changes_between_members_as_percent_of_their_mean_size": 26.9}, "rev-vdW-DF2 against r²SCAN+rVV10": {"on_each_member's_sign": {"agree": 2, "disagree": 0}, "on_each_pair's_order": {"agree": 1, "disagree": 0}, "mean_difference": 0.065, "mean_absolute_difference_as_percent_of_the_mean_size": 10.8, "mean_absolute_difference_in_changes_between_members_as_percent_of_their_mean_size": 5.8}, "RPBE against r²SCAN+rVV10": {"on_each_member's_sign": {"agree": 2, "disagree": 0}, "on_each_pair's_order": {"agree": 1, "disagree": 0}, "mean_difference": 0.02, "mean_absolute_difference_as_percent_of_the_mean_size": 11.7, "mean_absolute_difference_in_changes_between_members_as_percent_of_their_mean_size": 26.9}}}]}